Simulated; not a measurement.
{"formula": "CuF3", "space_group": "C2/m", "property": "relaxed structure and formation energy", "method": {"name": "r²SCAN+rVV10", "program": "dft", "known_error": "On layered crystals in our tests, it missed measured formation enthalpies by 0.08 eV per atom and volumes by 1.9% on average; but in 131 F-rich crystals, r²SCAN+rVV10, mostly without a U, made every volume smaller than the measured one, by 6% on average. Its competing phases and elements may have used any of our builds. Put on one zero, their energies agreed within 0.13 meV per atom in nine of ten, but about one magnetic run in fifty ended in another state."}, "notes": ["DFT took every step of the relaxation. No distortion of lower symmetry was looked for, except any that an order of spins or orbitals brings, so the crystal may be unstable against one.", "The hull is built from a list of measured and predicted phases of these elements, in the same method. Most of those were relaxed by a learned potential and then loosely by DFT, which in a few left the potential's cell as it was.", "In our tests the cohesive energies of 22 transition metals missed by 0.4 eV per atom on average, and a compound carries its elements' errors in proportion.", "A label such as F1 counts that element's sites, in the structure's order.", "The formation energy is relative to fcc Cu and F₂ molecules.", "Its gap is called direct or indirect in the zone of the magnetic cell, which is twice as large as the crystal's primitive cell and folds its bands.", "Without a U, the gap in r²SCAN+rVV10 of a compound with moments on an open d shell can be several times too narrow.", "r²SCAN+rVV10 can choose the wrong magnetic order, or give one to a crystal that really has none."], "caution": "Some of these results are doubtful; see the notes after them.", "structure": {"cell": {"a": 4.987, "b": 8.623, "c": 4.683, "beta": 110.46}, "sites": [["Cu", "4g", 0, 0.1665, 0], ["F", "4i", 0.2151, 0, 0.2333], ["F", "8j", 0.2444, 0.1796, 0.769]], "relaxed_in": "r²SCAN+rVV10", "before_relaxation": {"source": "a calculated one from the Alexandria database", "space_group": "C2/m", "cell": {"a": 5.131, "b": 8.87, "c": 4.859, "beta": 110.16}, "sites": [["Cu", "4g", 0, 0.1666, 0], ["F", "4i", 0.2102, 0, 0.2277], ["F", "8j", 0.2454, 0.1808, 0.7746]]}}, "values": {"formation_energy_eV_per_atom": -1.639, "energy_above_hull_meV_per_atom": 59, "cohesive_energy_eV_per_atom": 3.34, "band_gap_eV": 1.78, "gap_is_direct": true, "least_direct_gap_eV": 1.78, "density_g_per_cm3": 4.24, "volume_Å3_per_atom": 11.79, "magnetic_order": "antiferromagnetic", "kind_of_order_is_decided_in_this_method": true, "net_moment_μB_per_formula_unit": 0.0, "dimensions_of_bonding": 2, "is_polar": false, "nearest_neighbours_Å": {"Cu–F": 1.89}, "neighbours": {"Cu": "6 F (4 at 1.89 and 2 at 1.90 Å) [CuF₆ octahedron, angles 81 to 94°]", "F1": "2 Cu at 1.89 Å (99° apart)", "F2": "2 Cu at 1.89 and 1.90 Å (99° apart)"}, "shortest_distances_of_other_pairs_Å": {"Cu–Cu": 2.87}, "lowest_mixture_of_other_formulas": [{"formula": "Cu2F5", "space_group": "P-1", "share_of_atoms": 0.875, "formation_energy_eV_per_atom": -1.743, "structure_is_by_analogy": true}, {"formula": "F2", "space_group": "Cmce", "share_of_atoms": 0.125, "formation_energy_eV_per_atom": -0.092, "structure_is_from": "the Materials Project"}], "energy_above_that_mixture_meV_per_atom": -102}, "notes_on_the_results": {"notes": ["Through its 6 F, Cu shares edges with 3 Cu.", "The strongest bonds, judged by their lengths, form layers, and the shortest contact between those is F–F at 2.81 Å.", "Started from a learned potential's guess instead, DFT relaxes the crystal into another form, which isn't clearly lower.", "The crystal lies 59 meV per atom above another structure of this formula, one from our own calculations in space group R-3c. That structure has a formation energy of −1.698 eV per atom and 10.7 Å³ per atom, and is listed with 8 atoms in its primitive cell. On its own mesh of k-points, that structure's gap is 1.9 eV in r²SCAN+rVV10 (a full calculation may find another magnetic order, and a gap that differs by about 1 eV)."]}, "run_times": {"relaxation_and_ground_state": ["The learned potential PET-MAD, first guess at the structure, which DFT may not use (8 atoms): 17 s on 4 vCPUs (Intel Xeon).", "r²SCAN+rVV10 single point, 17 runs: from 3 s (8 atoms, 105 k-points, light settings) to 8 s (8 atoms, 8×8×8 k-mesh) on 4 vCPUs (AMD EPYC), summing to 88 s.", "r²SCAN+rVV10 single point, 5 runs (spin-polarised, light settings): from 5 s to 8 s (both of those: 16 atoms, 40 k-points) on 16 vCPUs (AMD EPYC), summing to 32 s.", "r²SCAN+rVV10 relaxation, 7 runs: from 7 s (8 atoms, 448 k-points, 2 steps) to 18 s (16 atoms, 256 k-points, spin-polarised, 5 steps) on 16 vCPUs (AMD EPYC), summing to 78 s.", "r²SCAN+rVV10 single point with band energies, 2 runs (16 atoms, 256 k-points, spin-polarised): 12 s (bands at 23 k-points) and 17 s (bands at 121 k-points) on 16 vCPUs (AMD EPYC).", "Together these used 44 vCPU-minutes."]}}